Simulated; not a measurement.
{"formula": "Ca5Co2Sc2O12", "space_group": "C2", "property": "Bader charges", "method": {"name": "r²SCAN+U (U = 2.3 eV on Co), with Bader's analysis of the density", "program": "our DFT code", "known_error": "In our tests on over 100 crystals, our DFT code's and VASP's mean charges of an element differed by 0.01 e in the median, and by about 0.3 e at most, in perchlorates, where our DFT code's match a calculation with all the electrons."}, "notes": ["Sites are numbered by element in the order of the structure's list, and are given only where an element's atoms differ by 0.05 e or more.", "A Bader charge is not an oxidation state: in a salt it's usually smaller, and in an alloy it also counts how the atoms share the space.", "Our own script averages the atoms' charges, and gives any maximum of the density on a bond between two like atoms of a non-metal or metalloid to those atoms.", "The remaining notes are on the crystal's structure and ground state.", "In our tests on oxides, the gap in r²SCAN with a U missed measured ones by 0.5 eV on average, and was about as often too wide as too narrow.", "r²SCAN+U can choose the wrong magnetic order, or give one to a crystal that really has none."], "caution": "The crystal's structure or ground state is in some doubt; see the notes after the results.", "values": {"mean_charges_e": {"Ca": 1.59, "Co": 1.59, "Sc": 2.01, "O": -1.26}, "charges_of_unlike_sites_e": {"O1": -1.28, "O2": -1.27, "O3": -1.2, "O4": -1.26, "O5": -1.26, "O6": -1.3}, "mean_basin_volumes_Å3": {"Ca": 11.5, "Co": 6.7, "Sc": 8.8, "O": 13.8}}, "structure": {"cell": {"a": 8.918, "b": 9.093, "c": 6.33, "beta": 94.89}, "sites": [["Ca", "2a", 0, 0, 0], ["Ca", "4c", 0.1827, 0.5441, 0.6266], ["Ca", "4c", 0.1896, 0.6835, 0.1394], ["Co", "4c", 0.25, 0.8627, 0.7543], ["Sc", "2a", 0, 0.362, 0], ["Sc", "2b", 0, 0.874, 0.5], ["O", "4c", 0.0646, 0.7667, 0.7968], ["O", "4c", 0.0712, 0.4726, 0.2812], ["O", "4c", 0.1334, 0.0262, 0.6765], ["O", "4c", 0.1393, 0.197, 0.1443], ["O", "4c", 0.2144, 0.8008, 0.4672], ["O", "4c", 0.2251, 0.428, 0.9559]], "relaxed_in": "r²SCAN+U (U = 2.3 eV on Co)", "starting_structure": "a calculated one from the Materials Project"}, "ground_state": {"method": "r²SCAN+U", "program": "our DFT code", "energy_above_hull_meV_per_atom": 71, "magnetic_order": "antiferromagnetic", "kind_of_order_is_decided_in_this_method": false}, "notes_on_the_results": {"notes": ["The remaining notes are on the crystal's structure and ground state.", "The magnetic order is undecided, since the lowest states are too close to rank with confidence.", "The gap depends on the order: in r²SCAN+U and on the same k-points, another state, with a net moment of 2.0 μB per formula unit, has a gap that is 0.09 eV narrower."]}, "run_times": {"this_property": ["Our DFT code, r²SCAN+U single point with Bader charges (21 atoms, 150 k-points, spin-polarised): 2.2 min on 16 vCPUs (AMD EPYC)."]}}